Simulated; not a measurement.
{"material": "amorphous Si₀.₆Mg₀.₄O₁.₆ on Si", "family": "amorphous insulators on silicon, germanium and other cubic channels", "design": {"channel": "Si", "host": "Si", "guest": "Mg", "share": 0.4, "nitrogen": 0}, "what": "one periodic stack of amorphous Si₀.₆Mg₀.₄O₁.₆ and Si(001), with two interfaces", "formula": "Mg20O96Si118", "method": "A stack is periodic, with two abrupt interfaces on Si(001), and has no native oxide, interlayer, hydrogen or fixed charge. The insulator has just enough extra anions to take the electrons of the faces' cut bonds. The insulator was melted and quenched between the faces by the learned potential PET-MAD, with every mass set to 25 u, under restraints that keep the channel whole, its back bonds free of anions, the anions apart and the film unpolarised. Then r²SCAN relaxed it for up to about eight steps at one k-point, with the channel's inner planes held, and lined up the two sides by the potentials at their atoms. The insulator's edges are medians over 6 cells of the glass alone, which PET-MAD quenched and r²SCAN relaxed. They are from PBE0 with 1/ε∞ of exact exchange, in one snapshot of PET-MAD's zero-point and 300 K vibrations. The channel's edges are HSE06's at r²SCAN's lattice, with the valence edge raised as spin–orbit coupling raises r²SCAN's. The code is our DFT code, but for the channel's lattice and spin–orbit shift and the glass's ε∞, which are VASP's.", "check_against_measurements": {"summary": "This method failed its check, against internal photoemission from one group on 12 channels and photoemission from seven groups on silicon. Between channels, a change in the insulator's conduction edge over the channel's valence edge was 0.68 eV off (root mean square), where 0.5 was allowed and predicting no change gives 0.70. A change of insulator was 0.69 eV off for electrons, against 0.64, and 0.87 for holes, against 0.92. Without silica, both were about twice as far off as predicting no change. Against internal photoemission, the conduction edges of insulators other than silica lay 0.5 eV too low on silicon, on average, and 0.5 eV too high on germanium. Barriers for holes were 0.7 eV too high on average, and Al₂O₃'s and HfO₂'s on silicon 0.9 to 2.3 eV too high. Nine of the alloy channels weren't compared, SiGe among them. The channel's gap, which the barrier for electrons subtracts, is unchecked, as are the density, the permittivity and the bonds.", "properties": {}}, "caveats": ["The potential feels no long-range field, and it sets where the ions near the interface end up, and so the interface's dipole. Melting eight pairs again in r²SCAN moved their mean barriers by up to 0.7 eV, and the standard errors leave that out.", "A stack has a gap if r²SCAN gives it over 0.3 eV at its one k-point. The others are averaged in, and the mean is unsound if they are the majority.", "By our own rule, a cell is partly crystallised if its cations' strongest Bragg peak is over half a perfect crystal's. Glassy ones have 0.15 to 0.4 of it, and some lie between.", "The hybrid's gaps of these glasses can miss those of real films by about 2 eV either way. Silica's is 9.9 eV against a measured 8.9 (Afanas'ev and Stesmans, 2000)."], "against_photoemission": "This very pair wasn't compared. In the check's Si₀.₆Hf₀.₄O₂ on Si, the insulator's conduction edge over the channel's valence edge is 0.28 eV above one group's measured value, and the barrier for holes is 1.22 eV above one group's measured value. In the check's SiO₂ on Si, the insulator's conduction edge over the channel's valence edge is 0.11 eV below the median of 3 series of measurements (whose values span 0.2 eV), and the barrier for holes is 1.13 eV above the median of 5 series of measurements (whose values span 0.5 eV). This design may miss by another amount.", "this_stack": {"electron_barrier_ev": 2.522, "hole_barrier_ev": 4.365, "r2scan_gap_at_one_k_point_ev": 0.937}, "mean_of_all_stacks": {"electron_barrier_ev": 2.216, "hole_barrier_ev": 4.671, "percent_with_a_gap": 100.0}, "partly_crystallised": false, "strongest_bragg_peak_of_the_cations": 0.21, "mean_atom_of_the_channel_faces": {"bonds_to_insulator_anions": 2.0, "bonds_to_insulator_cations": 0.062, "bonds_along_the_face": 0.0, "share_with_under_four_bonds": 0.062}, "largest_force_left_ev_angstrom": 0.121, "quench_ps": 14.4, "structure_from_learned_potential": {"lattice_angstrom": [[10.88, 0.0, 0.0], [0.0, 10.88, 0.0], [0.0, 0.0, 32.362]], "sites_fractional": [["Si", 0.0141, 0.0207, 0.4232], ["Si", 0.2213, 0.2282, 0.4204], ["Si", 0.0058, 0.5049, 0.425], ["Si", 0.2224, 0.7058, 0.423], ["Si", 0.5186, 0.0125, 0.4197], ["Si", 0.7199, 0.2215, 0.4108], ["Si", 0.5012, 0.51, 0.42], ["Si", 0.6989, 0.7312, 0.4201], ["Si", 0.1144, 0.3712, 0.3794], ["Si", 0.3712, 0.1229, 0.3806], ["Si", 0.1198, 0.8659, 0.3841], ["Si", 0.3611, 0.6122, 0.377], ["Si", 0.6144, 0.375, 0.3762], ["Si", 0.8745, 0.1162, 0.3767], ["Si", 0.6155, 0.8739, 0.3744], ["Si", 0.862, 0.6215, 0.3841], ["Si", 0.9952, 0.2477, 0.3359], ["Si", 0.2468, 0.9928, 0.339], ["Si", 0.9921, 0.7466, 0.3397], ["Si", 0.2403, 0.4903, 0.3354], ["Si", 0.491, 0.2466, 0.3359], ["Si", 0.7482, 0.9943, 0.3348], ["Si", 0.4895, 0.744, 0.3357], ["Si", 0.7495, 0.4982, 0.337], ["Si", 0.125, 0.125, 0.2942], ["Si", 0.375, 0.375, 0.2942], ["Si", 0.125, 0.625, 0.2942], ["Si", 0.375, 0.875, 0.2942], ["Si", 0.625, 0.125, 0.2942], ["Si", 0.875, 0.375, 0.2942], ["Si", 0.625, 0.625, 0.2942], ["Si", 0.875, 0.875, 0.2942], ["Si", 0.0, 0.0, 0.2521], ["Si", 0.25, 0.25, 0.2521], ["Si", 0.0, 0.5, 0.2521], ["Si", 0.25, 0.75, 0.2521], ["Si", 0.5, 0.0, 0.2521], ["Si", 0.75, 0.25, 0.2521], ["Si", 0.5, 0.5, 0.2521], ["Si", 0.75, 0.75, 0.2521], ["Si", 0.125, 0.375, 0.2101], ["Si", 0.375, 0.125, 0.2101], ["Si", 0.125, 0.875, 0.2101], ["Si", 0.375, 0.625, 0.2101], ["Si", 0.625, 0.375, 0.2101], ["Si", 0.875, 0.125, 0.2101], ["Si", 0.625, 0.875, 0.2101], ["Si", 0.875, 0.625, 0.2101], ["Si", 0.0, 0.25, 0.1681], ["Si", 0.25, 0.0, 0.1681], ["Si", 0.0, 0.75, 0.1681], ["Si", 0.25, 0.5, 0.1681], ["Si", 0.5, 0.25, 0.1681], ["Si", 0.75, 0.0, 0.1681], ["Si", 0.5, 0.75, 0.1681], ["Si", 0.75, 0.5, 0.1681], ["Si", 0.125, 0.125, 0.1261], ["Si", 0.375, 0.375, 0.1261], ["Si", 0.125, 0.625, 0.1261], ["Si", 0.375, 0.875, 0.1261], ["Si", 0.625, 0.125, 0.1261], ["Si", 0.875, 0.375, 0.1261], ["Si", 0.625, 0.625, 0.1261], ["Si", 0.875, 0.875, 0.1261], ["Si", 0.9959, 0.0069, 0.0864], ["Si", 0.2571, 0.2491, 0.0834], ["Si", 0.0122, 0.4932, 0.0853], ["Si", 0.2571, 0.7425, 0.085], ["Si", 0.5107, 0.9967, 0.0816], ["Si", 0.7501, 0.2498, 0.0814], ["Si", 0.5051, 0.5028, 0.0818], ["Si", 0.7526, 0.7453, 0.0828], ["Si", 0.1461, 0.3825, 0.0414], ["Si", 0.4042, 0.1478, 0.0405], ["Si", 0.1334, 0.8859, 0.0508], ["Si", 0.3741, 0.6207, 0.0386], ["Si", 0.6468, 0.3949, 0.0375], ["Si", 0.8783, 0.1211, 0.0399], ["Si", 0.6405, 0.8736, 0.0369], ["Si", 0.8963, 0.6254, 0.045], ["Si", 0.0065, 0.2611, 0.0053], ["Si", 0.2883, 0.9886, 0.0173], ["Si", 0.0162, 0.7649, 0.008], ["Si", 0.2853, 0.4763, 0.9848], ["Si", 0.5144, 0.2906, 0.9935], ["Si", 0.7983, 0.9654, 0.9929], ["Si", 0.4774, 0.7788, 0.0012], ["Si", 0.8237, 0.4839, 0.9959], ["O", 0.7845, 0.4966, 0.6781], ["Mg", 0.675, 0.7765, 0.7278], ["Si", 0.1735, 0.4029, 0.9018], ["O", 0.3733, 0.889, 0.9939], ["Mg", 0.7952, 0.6874, 0.5038], ["Si", 0.6249, 0.5521, 0.8703], ["Mg", 0.7653, 0.54, 0.7789], ["O", 0.9674, 0.7539, 0.495], ["O", 0.3291, 0.581, 0.9485], ["O", 0.3289, 0.2072, 0.7512], ["O", 0.9063, 0.361, 0.9866], ["O", 0.1777, 0.7845, 0.8281], ["Si", 0.8517, 0.4293, 0.6394], ["O", 0.5107, 0.507, 0.5721], ["O", 0.0518, 0.0002, 0.5955], ["O", 0.4814, 0.2219, 0.4956], ["Mg", 0.6877, 0.2176, 0.5849], ["O", 0.3249, 0.4028, 0.7036], ["Si", 0.8623, 0.5942, 0.9045], ["O", 0.3927, 0.9859, 0.7189], ["O", 0.4956, 0.6102, 0.886], ["Si", 0.9531, 0.7305, 0.7556], ["Mg", 0.7047, 0.4785, 0.5551], ["Si", 0.6406, 0.5121, 0.6892], ["O", 0.6291, 0.5463, 0.737], ["O", 0.633, 0.5499, 0.8209], ["Mg", 0.4722, 0.7745, 0.4746], ["Mg", 0.1673, 0.1807, 0.7981], ["Si", 0.6308, 0.2735, 0.9042], ["Si", 0.3242, 0.361, 0.7522], ["O", 0.3252, 0.3994, 0.6179], ["O", 0.1147, 0.6037, 0.4412], ["O", 0.3066, 0.1707, 0.8397], ["O", 0.9323, 0.7846, 0.6101], ["O", 0.0758, 0.6519, 0.5646], ["O", 0.5134, 0.0638, 0.7829], ["Mg", 0.1423, 0.6976, 0.5054], ["O", 0.5263, 0.699, 0.5237], ["O", 0.765, 0.2854, 0.4539], ["O", 0.0687, 0.455, 0.7028], ["O", 0.5056, 0.774, 0.7496], ["O", 0.0835, 0.2807, 0.8959], ["Mg", 0.4998, 0.5973, 0.7805], ["Si", 0.9135, 0.2554, 0.7721], ["O", 0.8049, 0.7233, 0.7639], ["O", 0.3016, 0.6371, 0.5557], ["O", 0.2879, 0.0552, 0.5625], ["O", 0.0554, 0.0289, 0.9073], ["O", 0.7086, 0.9549, 0.7051], ["Si", 0.1665, 0.8675, 0.7839], ["O", 0.7561, 0.3837, 0.6055], ["O", 0.3431, 0.3787, 0.5348], ["O", 0.1187, 0.1246, 0.433], ["Si", 0.2053, 0.6884, 0.5921], ["Si", 0.5492, 0.2325, 0.6719], ["Mg", 0.0477, 0.4666, 0.7618], ["O", 0.5993, 0.2533, 0.9543], ["O", 0.1998, 0.3816, 0.781], ["O", 0.7796, 0.9911, 0.9453], ["O", 0.2671, 0.2939, 0.4628], ["O", 0.0222, 0.8562, 0.7723], ["O", 0.7321, 0.6443, 0.887], ["O", 0.913, 0.4873, 0.8741], ["Si", 0.3217, 0.7548, 0.8438], ["Mg", 0.6769, 0.0702, 0.7524], ["Si", 0.8121, 0.3942, 0.4858], ["O", 0.4694, 0.942, 0.4588], ["Si", 0.1209, 0.1487, 0.9231], ["O", 0.5806, 0.3793, 0.6737], ["O", 0.2133, 0.0045, 0.7917], ["O", 0.5029, 0.2083, 0.8853], ["O", 0.4146, 0.8632, 0.8395], ["Mg", 0.3821, 0.0196, 0.8211], ["O", 0.9513, 0.9857, 0.4676], ["O", 0.7365, 0.5194, 0.4912], ["O", 0.3017, 0.7363, 0.8956], ["O", 0.0814, 0.1823, 0.9702], ["O", 0.9972, 0.2344, 0.8137], ["O", 0.8036, 0.1652, 0.7682], ["O", 0.6224, 0.4207, 0.8938], ["Si", 0.9196, 0.9286, 0.5954], ["O", 0.2863, 0.7371, 0.4671], ["O", 0.156, 0.525, 0.8737], ["O", 0.5056, 0.744, 0.9526], ["O", 0.8164, 0.9898, 0.6259], ["O", 0.7233, 0.7931, 0.4635], ["O", 0.8289, 0.5561, 0.9519], ["O", 0.9317, 0.3135, 0.6563], ["Mg", 0.3077, 0.4648, 0.8278], ["O", 0.8219, 0.6218, 0.5602], ["Mg", 0.0341, 0.6316, 0.8449], ["O", 0.1992, 0.6303, 0.6358], ["O", 0.6311, 0.1136, 0.4329], ["O", 0.2595, 0.804, 0.7492], ["Si", 0.1787, 0.9622, 0.5688], ["O", 0.4057, 0.2145, 0.6605], ["O", 0.1064, 0.7054, 0.9757], ["O", 0.6, 0.8797, 0.6412], ["O", 0.9483, 0.4342, 0.4661], ["O", 0.169, 0.4368, 0.9505], ["O", 0.5085, 0.2704, 0.585], ["O", 0.3569, 0.6313, 0.8193], ["Mg", 0.6567, 0.1721, 0.497], ["Si", 0.4381, 0.1071, 0.743], ["Si", 0.9389, 0.6503, 0.588], ["O", 0.3119, 0.3655, 0.8836], ["O", 0.1186, 0.9108, 0.5238], ["Si", 0.045, 0.3148, 0.6893], ["O", 0.9471, 0.5422, 0.6239], ["O", 0.6431, 0.135, 0.6475], ["O", 0.9165, 0.8619, 0.986], ["O", 0.0058, 0.6209, 0.7869], ["Si", 0.9753, 0.897, 0.5074], ["O", 0.425, 0.4271, 0.7797], ["O", 0.3926, 0.3705, 0.9799], ["O", 0.9677, 0.7062, 0.8994], ["Mg", 0.1522, 0.6546, 0.9235], ["O", 0.9844, 0.7095, 0.7087], ["O", 0.2734, 0.154, 0.9202], ["O", 0.7599, 0.2293, 0.888], ["O", 0.0162, 0.2395, 0.7323], ["Si", 0.3893, 0.8356, 0.7259], ["O", 0.3997, 0.7844, 0.6785], ["O", 0.1665, 0.2636, 0.665], ["Si", 0.4163, 0.6702, 0.9216], ["Si", 0.3558, 0.2181, 0.8832], ["Mg", 0.4553, 0.1165, 0.55], ["Si", 0.6948, 0.9872, 0.6561], ["Si", 0.3887, 0.3328, 0.489], ["O", 0.4502, 0.4478, 0.4625], ["O", 0.5748, 0.64, 0.4312], ["Si", 0.3022, 0.3236, 0.6607], ["O", 0.6336, 0.0907, 0.5482], ["O", 0.8817, 0.927, 0.5459], ["O", 0.5538, 0.1767, 0.7189], ["Si", 0.419, 0.384, 0.5786], ["O", 0.5977, 0.6441, 0.6666], ["O", 0.7772, 0.3192, 0.5278], ["O", 0.2226, 0.8353, 0.5912], ["Mg", 0.9292, 0.9119, 0.9225], ["Si", 0.4532, 0.6463, 0.5611], ["Mg", 0.9089, 0.3007, 0.8659], ["O", 0.4644, 0.7232, 0.6033], ["Si", 0.5137, 0.7581, 0.6477], ["Mg", 0.0673, 0.6074, 0.6722], ["O", 0.8797, 0.402, 0.7722]]}, "structure_after_r2scan": {"lattice_angstrom": [[10.88, 0.0, 0.0], [0.0, 10.88, 0.0], [0.0, 0.0, 32.362]], "sites_fractional": [["Si", 0.0161, 0.0248, 0.4234], ["Si", 0.2215, 0.232, 0.4196], ["Si", 0.0051, 0.5063, 0.424], ["Si", 0.2195, 0.708, 0.4224], ["Si", 0.5172, 0.0139, 0.4182], ["Si", 0.7211, 0.226, 0.4117], ["Si", 0.5032, 0.5147, 0.4202], ["Si", 0.7012, 0.7344, 0.4195], ["Si", 0.1141, 0.3732, 0.3789], ["Si", 0.3703, 0.1255, 0.3802], ["Si", 0.1184, 0.8682, 0.3842], ["Si", 0.3608, 0.6138, 0.3773], ["Si", 0.6157, 0.3785, 0.3767], ["Si", 0.875, 0.1194, 0.3775], ["Si", 0.616, 0.875, 0.3738], ["Si", 0.8614, 0.6223, 0.3839], ["Si", 0.9956, 0.248, 0.3355], ["Si", 0.2466, 0.9938, 0.3387], ["Si", 0.9927, 0.7471, 0.3394], ["Si", 0.2413, 0.4914, 0.3351], ["Si", 0.4927, 0.2481, 0.336], ["Si", 0.7494, 0.9962, 0.3349], ["Si", 0.4901, 0.744, 0.3355], ["Si", 0.7501, 0.4989, 0.3366], ["Si", 0.125, 0.125, 0.2942], ["Si", 0.375, 0.375, 0.2942], ["Si", 0.125, 0.625, 0.2942], ["Si", 0.375, 0.875, 0.2942], ["Si", 0.625, 0.125, 0.2942], ["Si", 0.875, 0.375, 0.2942], ["Si", 0.625, 0.625, 0.2942], ["Si", 0.875, 0.875, 0.2942], ["Si", 0.0, 0.0, 0.2521], ["Si", 0.25, 0.25, 0.2521], ["Si", 0.0, 0.5, 0.2521], ["Si", 0.25, 0.75, 0.2521], ["Si", 0.5, 0.0, 0.2521], ["Si", 0.75, 0.25, 0.2521], ["Si", 0.5, 0.5, 0.2521], ["Si", 0.75, 0.75, 0.2521], ["Si", 0.125, 0.375, 0.2101], ["Si", 0.375, 0.125, 0.2101], ["Si", 0.125, 0.875, 0.2101], ["Si", 0.375, 0.625, 0.2101], ["Si", 0.625, 0.375, 0.2101], ["Si", 0.875, 0.125, 0.2101], ["Si", 0.625, 0.875, 0.2101], ["Si", 0.875, 0.625, 0.2101], ["Si", 0.0, 0.25, 0.1681], ["Si", 0.25, 0.0, 0.1681], ["Si", 0.0, 0.75, 0.1681], ["Si", 0.25, 0.5, 0.1681], ["Si", 0.5, 0.25, 0.1681], ["Si", 0.75, 0.0, 0.1681], ["Si", 0.5, 0.75, 0.1681], ["Si", 0.75, 0.5, 0.1681], ["Si", 0.125, 0.125, 0.1261], ["Si", 0.375, 0.375, 0.1261], ["Si", 0.125, 0.625, 0.1261], ["Si", 0.375, 0.875, 0.1261], ["Si", 0.625, 0.125, 0.1261], ["Si", 0.875, 0.375, 0.1261], ["Si", 0.625, 0.625, 0.1261], ["Si", 0.875, 0.875, 0.1261], ["Si", 0.9945, 0.0078, 0.0866], ["Si", 0.2548, 0.251, 0.0834], ["Si", 0.0107, 0.4942, 0.0851], ["Si", 0.2562, 0.7432, 0.085], ["Si", 0.5082, 0.9986, 0.0814], ["Si", 0.7486, 0.2503, 0.0815], ["Si", 0.503, 0.504, 0.0819], ["Si", 0.7496, 0.747, 0.0833], ["Si", 0.1419, 0.382, 0.0404], ["Si", 0.3995, 0.1499, 0.0396], ["Si", 0.1282, 0.884, 0.0508], ["Si", 0.3714, 0.6211, 0.0382], ["Si", 0.6422, 0.3945, 0.0377], ["Si", 0.8745, 0.1208, 0.0401], ["Si", 0.6361, 0.8737, 0.0368], ["Si", 0.8901, 0.6256, 0.0457], ["Si", 0.9993, 0.262, 0.0056], ["Si", 0.2869, 0.9855, 0.0192], ["Si", 0.008, 0.7648, 0.0082], ["Si", 0.2758, 0.4811, 0.9864], ["Si", 0.5063, 0.2966, 0.9931], ["Si", 0.7922, 0.967, 0.9939], ["Si", 0.4731, 0.7786, 0.0011], ["Si", 0.8155, 0.4843, 0.9972], ["O", 0.7755, 0.5088, 0.6783], ["Mg", 0.6623, 0.7811, 0.7259], ["Si", 0.1613, 0.4083, 0.9023], ["O", 0.3672, 0.8874, 0.9937], ["Mg", 0.8066, 0.6911, 0.5014], ["Si", 0.6108, 0.5586, 0.8701], ["Mg", 0.7531, 0.5479, 0.7785], ["O", 0.976, 0.7626, 0.4959], ["O", 0.3148, 0.5879, 0.9486], ["O", 0.3183, 0.2185, 0.7499], ["O", 0.8994, 0.3628, 0.987], ["O", 0.1667, 0.795, 0.8272], ["Si", 0.8432, 0.442, 0.6395], ["O", 0.5047, 0.5159, 0.5708], ["O", 0.0492, 0.0087, 0.598], ["O", 0.4776, 0.2239, 0.4959], ["Mg", 0.6909, 0.2345, 0.5802], ["O", 0.3165, 0.4135, 0.7025], ["Si", 0.8461, 0.5994, 0.9058], ["O", 0.3816, 0.9971, 0.7186], ["O", 0.4796, 0.6139, 0.885], ["Si", 0.9405, 0.7387, 0.7562], ["Mg", 0.7043, 0.4921, 0.5537], ["Si", 0.6312, 0.5228, 0.6889], ["O", 0.6172, 0.5545, 0.7368], ["O", 0.6222, 0.5603, 0.8208], ["Mg", 0.4676, 0.7788, 0.4733], ["Mg", 0.155, 0.1906, 0.7965], ["Si", 0.617, 0.2789, 0.9031], ["Si", 0.3136, 0.3721, 0.7512], ["O", 0.3208, 0.4087, 0.6167], ["O", 0.1135, 0.6053, 0.4406], ["O", 0.2948, 0.1824, 0.8377], ["O", 0.928, 0.7941, 0.6114], ["O", 0.0713, 0.6608, 0.5657], ["O", 0.5022, 0.075, 0.7821], ["Mg", 0.1474, 0.7009, 0.5064], ["O", 0.5194, 0.7109, 0.5237], ["O", 0.7593, 0.2827, 0.4572], ["O", 0.0614, 0.4643, 0.7019], ["O", 0.4929, 0.7833, 0.7491], ["O", 0.0694, 0.2876, 0.8956], ["Mg", 0.4879, 0.608, 0.7802], ["Si", 0.9034, 0.2646, 0.7701], ["O", 0.7919, 0.7326, 0.7631], ["O", 0.2943, 0.6456, 0.5551], ["O", 0.2878, 0.0648, 0.5667], ["O", 0.0399, 0.035, 0.906], ["O", 0.6966, 0.9615, 0.7038], ["Si", 0.1543, 0.8769, 0.7831], ["O", 0.7467, 0.4002, 0.6056], ["O", 0.3403, 0.384, 0.5339], ["O", 0.1214, 0.1277, 0.4337], ["Si", 0.2009, 0.6965, 0.5928], ["Si", 0.5415, 0.2429, 0.6706], ["Mg", 0.0357, 0.4797, 0.7605], ["O", 0.5892, 0.2603, 0.9533], ["O", 0.1885, 0.3934, 0.7797], ["O", 0.7703, 0.9942, 0.9464], ["O", 0.2675, 0.3017, 0.4613], ["O", 0.0097, 0.8654, 0.7718], ["O", 0.7154, 0.6498, 0.889], ["O", 0.8958, 0.4945, 0.8741], ["Si", 0.3096, 0.7643, 0.8434], ["Mg", 0.666, 0.0768, 0.7516], ["Si", 0.8129, 0.3962, 0.4864], ["O", 0.4739, 0.9478, 0.4592], ["Si", 0.1068, 0.1541, 0.9219], ["O", 0.5714, 0.3908, 0.6728], ["O", 0.2001, 0.0144, 0.7907], ["O", 0.4888, 0.2136, 0.8848], ["O", 0.4022, 0.8731, 0.8388], ["Mg", 0.3703, 0.0294, 0.8199], ["O", 0.9536, 0.9929, 0.4684], ["O", 0.7394, 0.524, 0.49], ["O", 0.2908, 0.744, 0.8952], ["O", 0.0723, 0.1852, 0.9695], ["O", 0.985, 0.2453, 0.8124], ["O", 0.7954, 0.172, 0.7656], ["O", 0.6074, 0.4256, 0.8923], ["Si", 0.9169, 0.938, 0.5962], ["O", 0.2837, 0.7414, 0.4665], ["O", 0.1416, 0.5311, 0.8744], ["O", 0.4979, 0.7436, 0.9522], ["O", 0.8106, 0.9977, 0.626], ["O", 0.7325, 0.7978, 0.4623], ["O", 0.8159, 0.5566, 0.9529], ["O", 0.9219, 0.3247, 0.6559], ["Mg", 0.2958, 0.4739, 0.8275], ["O", 0.8198, 0.6348, 0.5592], ["Mg", 0.0137, 0.6323, 0.8465], ["O", 0.1966, 0.6367, 0.6363], ["O", 0.6296, 0.116, 0.4312], ["O", 0.2471, 0.8147, 0.7479], ["Si", 0.1771, 0.9725, 0.5714], ["O", 0.3977, 0.2244, 0.6595], ["O", 0.0944, 0.7016, 0.9756], ["O", 0.5894, 0.8923, 0.6386], ["O", 0.9479, 0.4333, 0.4649], ["O", 0.1603, 0.4386, 0.9509], ["O", 0.5073, 0.2804, 0.5847], ["O", 0.3438, 0.6408, 0.8186], ["Mg", 0.647, 0.1591, 0.4942], ["Si", 0.4284, 0.1191, 0.7419], ["Si", 0.934, 0.6614, 0.5884], ["O", 0.2987, 0.3724, 0.8832], ["O", 0.1205, 0.9256, 0.5257], ["Si", 0.0373, 0.3248, 0.6882], ["O", 0.9399, 0.5535, 0.6244], ["O", 0.6361, 0.1447, 0.6473], ["O", 0.91, 0.8634, 0.9863], ["O", 0.9897, 0.6297, 0.7884], ["Si", 0.9798, 0.9061, 0.5083], ["O", 0.414, 0.4377, 0.7791], ["O", 0.3867, 0.3778, 0.979], ["O", 0.9508, 0.7118, 0.9006], ["Mg", 0.1436, 0.6589, 0.9233], ["O", 0.977, 0.7111, 0.7102], ["O", 0.259, 0.1585, 0.9179], ["O", 0.7455, 0.2348, 0.8862], ["O", 0.0087, 0.2487, 0.7311], ["Si", 0.378, 0.8469, 0.7252], ["O", 0.391, 0.7978, 0.6776], ["O", 0.1586, 0.2748, 0.6634], ["Si", 0.4038, 0.6743, 0.9215], ["Si", 0.342, 0.2254, 0.8819], ["Mg", 0.4547, 0.1237, 0.5521], ["Si", 0.6859, 0.9972, 0.6549], ["Si", 0.3883, 0.3372, 0.4883], ["O", 0.4547, 0.4519, 0.4632], ["O", 0.5757, 0.6457, 0.4318], ["Si", 0.2949, 0.334, 0.6595], ["O", 0.6336, 0.0983, 0.5483], ["O", 0.8838, 0.935, 0.5464], ["O", 0.5442, 0.1882, 0.718], ["Si", 0.4157, 0.392, 0.5776], ["O", 0.5914, 0.6601, 0.668], ["O", 0.7864, 0.3321, 0.5305], ["O", 0.2193, 0.843, 0.5926], ["Mg", 0.9163, 0.9144, 0.9221], ["Si", 0.4465, 0.6547, 0.5605], ["Mg", 0.8954, 0.3068, 0.8649], ["O", 0.4562, 0.7261, 0.6038], ["Si", 0.505, 0.7704, 0.6471], ["Mg", 0.0619, 0.6172, 0.672], ["O", 0.8682, 0.4109, 0.7699]]}, "definitions": "The barrier for holes is the channel's valence edge less the insulator's, and that for electrons is the insulator's conduction edge less the channel's. By our own rule, the glass's valence edge passes over one filled level for every 20 anions, which in oxides usually puts it 0.2 to 0.7 eV under the highest, and with nitrogen can put it further. Its conduction edge passes over up to as many empty levels that are spread over fewer than ten atoms.", "run_times": ["r²SCAN and HSE06 on the channel's crystal in our DFT code (8 atoms): 26 s on 16 vCPUs (Intel Xeon).", "melt, quench and vibrations of the glass with PET-MAD, 6 runs (117 atoms): 1,470 to 2,475 s each on 4 vCPUs (AMD EPYC, Intel Xeon).", "r²SCAN relaxation of the glass in our DFT code, 6 runs (117 atoms): 83 to 596 s each on 16 vCPUs (AMD EPYC, Intel Xeon).", "levels of the glass in our DFT code, once with HSE06 and twice with dielectric-dependent PBE0, 6 runs (117 atoms): 192 to 571 s each on 16 vCPUs (AMD EPYC, Intel Xeon).", "melt and quench of the insulator on the channel with PET-MAD, 10 runs (234 atoms): 640 to 1,475 s each on 16 vCPUs (AMD EPYC, Intel Xeon).", "r²SCAN relaxation of the stack in our DFT code, 10 runs (234 atoms): 103 to 280 s each on 16 vCPUs (AMD EPYC, Intel Xeon)."]}